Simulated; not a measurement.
{"formula": "ZrVFe4", "space_group": "F-43m", "property": "electric field gradients and quadrupole couplings", "method": {"name": "r²SCAN", "program": "dft", "known_error": "In our tests on 74 crystals, none a known magnet or with a U, 83 quadrupole couplings lay typically 10% from the measured ones, but small ones can be far off, and in four salts with nearly degenerate d orbitals Fe's Mössbauer splittings were mostly 1.6 to 3 times too large."}, "notes": ["The gradients are for atoms at rest. Vzz is the tensor's principal value of largest size.", "The gradients are those of the magnetic state, whose order, uneven filling of the orbitals or slight distortion can give a site a gradient or an asymmetry that the structure's symmetry forbids. Where it makes a site's atoms differ, the largest is given.", "The remaining notes are on the crystal's structure and ground state.", "r²SCAN puts the magnetic metals Cr, Fe and Co too low in energy beside many of their compounds, so one that has been made can seem unstable, most of all where that element is among its competing phases.", "r²SCAN can give a metal moments that are too large, or that the real one lacks, and can choose the wrong order."], "structure": {"cell": {"a": 6.927}, "sites": [["Zr", "4a", 0, 0, 0], ["V", "4c", 0.25, 0.25, 0.25], ["Fe", "16e", 0.6243, 0.6243, 0.6243]], "relaxed_in": "r²SCAN", "starting_structure": "a calculated one from the Alexandria database"}, "values": {"sites": {"Zr": {"Vzz_1e21_V_per_m2": 0.0}, "V": {"Vzz_1e21_V_per_m2": 0.0}, "Fe": {"Vzz_1e21_V_per_m2": -6.37, "asymmetry": 0.0, "Vzz_axis": "along ⟨111⟩"}}}, "ground_state": {"method": "r²SCAN", "program": "dft", "energy_above_hull_meV_per_atom": 86, "magnetic_order": "ferrimagnetic"}, "notes_on_the_results": {"notes": ["Among the atoms of Fe, Vzz lies along 4 different directions.", "By Löwdin's projections, Fe's d orbitals hold 6.78 electrons, and dxy + dx²−y² − (dxz + dyz)/2 − dz² is −0.09, with z along the axis of Vzz. These counts move charge from anions to cations, so they compare only between sites with like neighbours, and to about 0.03 electron. A positive imbalance makes Vzz more positive, but uneven p orbitals, which aren't counted, often outweigh it."]}, "run_times": {"this_property": ["r²SCAN single point with electric field gradients (6 atoms, 17×17×17 k-mesh, spin-polarised): 22 s on 16 vCPUs (AMD EPYC).", "r²SCAN single point with electric field gradients (6 atoms, 13×13×13 k-mesh, spin-polarised): 40 s on 4 vCPUs (AMD EPYC).", "r²SCAN single point (6 atoms, 10×10×10 k-mesh, spin-polarised): 26 s on 4 vCPUs (AMD EPYC).", "Together these used 10 vCPU-minutes."]}}